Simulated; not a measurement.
{"property": "capture of carriers at a defect's level", "host": "bixbyite In₂O₃", "formula": "In2O3", "space_group": "Ia-3", "defect": "Mg on a site of In next to an interstitial F", "symbol": "Mg_In–F_i", "level": "(-1/-2)", "lies_on": "site 1 of In's 2 kinds (6 O at a mean 2.18 Å in the crystal)", "series": ["Capture at the levels of Mg_In–F_i in bixbyite In₂O₃", "Capture at the (-1/-2) level of Mg_In in bixbyite In₂O₃, alone and with a neighbouring defect", "Capture at the (-1/-2) level of F_i in bixbyite In₂O₃, alone and with a neighbouring defect"], "method": "Every value is calculated by DFT, and not measured, in our plane-wave PAW DFT code. Each is under its method's name: the screened hybrid HSE06; DD-r²SCAN, which is r²SCAN with a share of 1/ε∞ = 0.232 of unscreened exact exchange; the middle-range hybrid HISS; or plain r²SCAN, whose gap is too narrow. The cell has 160 sites, on r²SCAN's lattice, with one mean-value k-point and smooth cutoffs centred on 510 eV (HSE06 and HISS) and 570 eV (DD-r²SCAN and r²SCAN). Each charge's start came from a search of many sites, shapes and spins in r²SCAN and HSE06, on an earlier build. HSE06 relaxed those starts. To find two states that a downhill path joins, one charge's structure is then given the other charge and relaxed. Each method relaxed both states at those spins, and followed each along the line through the minima, with closed shells kept unpolarised. Lower electronic states were searched for at both minima's structures, and not at the other points. The points take a looser SCF tolerance than the default, which moved a test's energy by under 0.2 meV. Where the carrier leaves its orbital on the defect, the difference of the two curves is extended as a straight line. Levels have Kumagai and Oba's correction (Phys. Rev. B 89, 195205), and count from that method's own band edges. The ions beyond the cell are added, as a second vibration that a point charge displaces, to the relaxation energies, Huang–Rhys factors, light, barriers and cross-sections. Cross-sections follow Alkauskas, Yan and Van de Walle (Phys. Rev. B 90, 075202), on each method's anharmonic curves. All take HSE06's electron–phonon coupling with the bands within 26 meV of the edge, uncorrected for the cell's charge, and a point charge's Sommerfeld factor at HSE06's harmonic mean mass. That analysis is by our own code. There is no spin–orbit coupling, dispersion term, vibrational entropy or narrowing of the gap by vibrations.", "lab_check": {"result": "This kind missed most of the marks that were set before it was compared with measurements. Only its levels passed. The figures are HSE06's, mostly for Si, Ge and GaN, and no gate oxide or silicon nitride was checked.", "levels": "Passed in HSE06 and DD-r²SCAN, and missed in the other two. 55 of 57 were found, and missed by 0.13 eV on average (10% of the gap), and by up to 0.67. DD-r²SCAN's missed by 0.13, HISS's by 0.18 and r²SCAN's by 0.28. Differences within a host missed by 0.14 eV, which is 90% of their mean size, though those over 0.2 eV had the right sign in 93% of pairs. The only three in oxides (Ga₂O₃ and ZnO) were all about 0.4 eV too shallow (34 to 71% of their depth). HSE06's gaps of GaN and AlN are 8% too narrow, and the other hybrids' 5 to 16% too wide. Oxides' gaps may be further off.", "relaxation_energies": "Missed. 20 were too large by 0.17 eV on average (53% of the measured mean), as an offset and not a factor, and the other hybrids' were larger still. In GaN about 0.07 eV of that comes from how the measured ones are defined. Changes within a host were good to 28%, and those over 0.1 eV had the right sign in 96% of pairs. Ten phonon energies were 37% too low, largely as they leave out the ions beyond the cell.", "light": "Missed. All 16 energies were too low, by 0.45 eV on average (17%; DD-r²SCAN's missed by 12% and HISS's by 11%) and by up to 1.3 in ZnO, though changes over 0.2 eV within a host all had the right sign. Ten widths in GaN were within 11% on average, but their order was unreliable.", "cross_sections": "Missed badly. 30 of 44 got a value. The 16 that release under three times their relaxation energy were off by a median factor of 10, and by up to 10⁵. The other 14 were off by a median factor of about 6,000, and by up to 10¹⁰ or more, nearly all too low, as were all 7 at attractive centres.", "barriers": "Missed. The cross-sections' own had a value for only 11, which missed by 0.02 eV on average, or as much as their size. Of the 16 classical barriers on the curves, 8 were under 0.1 eV, and the rest were 0.12 to 2.3 eV. So a high barrier or a small cross-section here doesn't show that the real capture is slow."}, "known_error": "A random sample, of 69 levels of 25 defects, was repeated in HSE06 in a cell about twice as large, at one k-point. In gaps over 2 eV the levels moved by 0.3% of the gap on average, the relaxation energies by 1.5% of their mean and the barriers by 5% of theirs. In narrower gaps those were 1.3%, 7% and 27%, the last mostly in a few cases. Cross-sections typically moved under twofold, but at worst by over 10⁵ (in Ge). By the later, fuller set of those repeats, about one in nine distances between the minima, and one in seven Huang–Rhys factors, moved by 10% or more. Searching 26 crossings in all coordinates changed their barriers by about 20% of their mean, and lowered 5 by over 0.1 eV. In a small cell, VASP's HSE06 repeated 172 sums of the two relaxation energies to 0.3% of their mean in the wider gaps, and to 0.5% in the narrower. In one more it ended in another electronic state, and was 55% higher. A barrier that rests on an extended curve is rough. Searching 61 defects again, with three times the random moves, found a lower state at 7 of their 183 stable charges (4%).", "definitions": "Q is the mass-weighted distance along the straight line from the higher charge's minimum (x = 0) to the lower's (x = 1). A charge's relaxation energy is its energy at the other's structure above its own minimum. Its phonon energy is from the cell's curvature along Q about that minimum, and its Huang–Rhys factor counts the phonons in its relaxation. A barrier on the curves is the least classical energy at which the two states meet, with the carrier at its band's edge. Tunnelling or a crossing off the line can make a real activation energy far lower, and a repulsive centre's field adds to it. Marcus's is (released − λ)²/4λ, for the mean relaxation energy λ, where the two are within twofold. A capture is inverted if it releases more than the final charge's relaxation energy. Light's energies are vertical ones, between the level and that band's edge. They're given where they lie in the gap and both charges keep the carrier on the defect, and don't show that it glows. A width is at half height, for a Gaussian. It takes one vibration along the line for all those in the cell, and so is narrower than they would give wherever soft and stiff ones both take part. A cross-section is for direct capture by many phonons alone, into one final structure, and is the coefficient over √(3kT/m), with the density-of-states mass. It leaves out capture through excited or hydrogen-like states, other vibrations, Auger capture and light, so a real one can be far larger. The carrier is taken to be in its band, though many oxides trap holes by themselves. A host's atom between the sites, with an empty site beside it, has sometimes just swung aside by about 1 Å, with its bonds whole. A small v is a vacancy.", "notes_with_values_in_HSE06_unless_they_name_another_method": ["In this host HSE06 traps a hole with no defect, about 0.12 eV from its band's edge. So a defect binds one only by as much as its level is deeper than that.", "Some of these results are doubtful; see the notes after them."], "band_gap_eV": {"HSE06": 2.6, "DD-r²SCAN": 3.52, "HISS": 3.55, "r²SCAN": 1.67}, "level_above_valence_band_eV": {"HSE06": 1.69, "DD-r²SCAN": 2.27, "HISS": 2.25, "r²SCAN": 0.98}, "distance_between_the_minima_u½Å": {"HSE06": 5.57, "DD-r²SCAN": 5.51, "HISS": 5.51, "r²SCAN": 5.51}, "longest_move_of_an_atom_Å": {"HSE06": 0.67, "DD-r²SCAN": 0.65, "HISS": 0.63, "r²SCAN": 0.67}, "part_of_each_relaxation_energy_from_ions_beyond_the_cell_eV": 0.22, "states": [{"charge": -1, "net_spin_μB": 1, "structure_in_HSE06": "One Mg lies on a 6-fold site of In, with 6 O at 2.01 to 2.20 Å. One F lies between the sites, with 3 In at 2.13 to 2.55 Å and 5 O at 2.34 to 2.75 Å. Those two atoms are 3.87 Å apart. Of the host's other atoms, these have drawn apart: O–In from 2.21 to 3.11 Å.", "relaxation_is_a_rough_one_from_an_extended_curve_in": "r²SCAN", "relaxation_energy_eV": {"HSE06": 1.25, "DD-r²SCAN": 1.48, "HISS": 1.68, "r²SCAN": 0.75}, "phonon_energy_meV": {"HSE06": 21, "DD-r²SCAN": 22, "HISS": 23, "r²SCAN": 19}, "Huang_Rhys_factor": {"HSE06": 52.0, "DD-r²SCAN": 60.0, "HISS": 67.0, "r²SCAN": 31.0}}, {"charge": -2, "net_spin_μB": 0, "structure_in_HSE06": "One Mg lies on a 6-fold site of In, with 6 O at 2.03 to 2.19 Å. One F lies between the sites, with 4 In at 2.22 to 2.44 Å and 6 O at 2.45 to 2.55 Å. Those two atoms are 4.20 Å apart.", "relaxation_energy_eV": {"HSE06": 1.72, "DD-r²SCAN": 1.78, "HISS": 1.83, "r²SCAN": 1.53}, "phonon_energy_meV": {"HSE06": 29, "DD-r²SCAN": 29, "HISS": 29, "r²SCAN": 28}, "Huang_Rhys_factor": {"HSE06": 55.0, "DD-r²SCAN": 57.0, "HISS": 59.0, "r²SCAN": 49.0}}], "electron_capture": {"reaction": "Mg_In–F_i(-1) + e⁻ → Mg_In–F_i(-2)", "centre": "repulsive", "energy_released_eV": {"HSE06": 0.92, "DD-r²SCAN": 1.25, "HISS": 1.29, "r²SCAN": 0.69}, "barrier_on_the_curves_eV": {"DD-r²SCAN": 0.05, "HISS": 0.05}, "Marcus's_barrier_eV": {"HSE06": 0.05, "DD-r²SCAN": 0.02, "HISS": 0.03}, "absorbed_light_that_frees_the_carrier_eV": {"HSE06": 2.17, "DD-r²SCAN": 2.73, "HISS": 2.97}, "direct_multiphonon_cross_section_at_300_K_cm²": {"HSE06": 1e-18, "DD-r²SCAN": 1.4e-17, "HISS": 1.4e-17, "r²SCAN": 4.4e-19}, "its_range_among_the_hybrids_in_decades": 1.1, "in_HSE06": {"coupling_eV_per_u½Å": 0.0099, "coupling_taken_at": "Mg_In–F_i(-2)", "Sommerfeld_factor_at_300_K": 0.035, "coefficient_at_300_K_cm³_per_s": 2.6e-11, "cross_section_cm²": {"150 K": 2.6e-20, "450 K": 4.6e-18}, "its_activation_energy_near_300_K_eV": 0.11}}, "hole_capture": {"reaction": "Mg_In–F_i(-2) + h⁺ → Mg_In–F_i(-1)", "centre": "attractive", "energy_released_eV": {"HSE06": 1.69, "DD-r²SCAN": 2.27, "HISS": 2.25, "r²SCAN": 0.98}, "barrier_rests_on_an_extended_curve_in": "HSE06, DD-r²SCAN, HISS and r²SCAN", "barrier_on_the_curves_eV": {"DD-r²SCAN": "0.2 to 0.4, by where the extension begins", "r²SCAN": 0.04}, "Marcus's_barrier_eV": {"HSE06": 0.01, "DD-r²SCAN": 0.06, "HISS": 0.04}, "emitted_light_eV": {"HSE06": 0.44, "DD-r²SCAN": 0.79, "HISS": 0.58}, "its_width_at_0_K_eV": {"HSE06": 0.33, "DD-r²SCAN": 0.36, "HISS": 0.38}, "doubts_on_the_cross_section": "With the coupling at Mg_In–F_i(-2) instead, HSE06 gives 5.3e-15 cm². A value over 8.5e-15 cm² passes what s-wave scattering allows at 300 K, so it only shows that the capture is very fast.", "direct_multiphonon_cross_section_at_300_K_cm²": {"HSE06": 3.1e-13, "HISS": 1.3e-13, "r²SCAN": 2.4e-12}, "its_range_among_the_hybrids_in_decades": 0.4, "in_HSE06": {"coupling_eV_per_u½Å": 0.019, "coupling_taken_at": "Mg_In–F_i(-1)", "Sommerfeld_factor_at_300_K": 65.0, "coefficient_at_300_K_cm³_per_s": 1.6e-06, "cross_section_cm²": {"150 K": 4.1e-13, "450 K": 3.1e-13}, "its_activation_energy_near_300_K_eV": 0.0}}, "agreement_between_methods": {"the_level_lies": {"in the gap's upper half": "HSE06, DD-r²SCAN, HISS and r²SCAN"}, "the_lower_barrier_on_the_curves_is": {"neither, within 0.05 eV or both too high": "HSE06", "the electron's": "HISS", "the hole's": "r²SCAN"}, "the_electron's_capture_is": {"not inverted": "HSE06, DD-r²SCAN, HISS and r²SCAN"}, "the_hole's_capture_is": {"inverted": "HSE06, DD-r²SCAN, HISS and r²SCAN"}, "range_of_λ_among_the_hybrids_as_percent_of_its_mean": 17}, "atoms_in_HSE06": {"orbital_that_takes_the_carrier": "By Löwdin's projections at x = 0.5 and one k-point, which can make like atoms differ, it has 74% on O1 (mostly p), and 1% on the half of the atoms that is furthest from the defect.", "bonds_and_near_distances_that_change_most_Å_from_-1_to_-2": ["O1–In1 3.115 → 2.272", "In4–F1 3.042 → 2.437", "In3–F1 2.551 → 2.220", "In1–O10 2.158 → 2.320", "In5–O1 2.265 → 2.125", "In1–F1 2.126 → 2.233"], "columns": "atom | place at x = 0, in Å from the defect's middle | move to x = 1, in Å | moments at x = 0 and 1, in μB | Bader charges likewise", "nearest_atoms": ["Mg1 | -0.82 1.53 0.85 | 0.03 -0.07 -0.11 | 0.01 0.00 | 1.76 1.76", "F1 | 0.82 -1.53 -0.85 | -0.13 -0.64 0.11 | 0.05 0.00 | -0.80 -0.82", "O1 | -0.41 0.45 -0.80 | 0.48 -0.23 0.19 | 0.83 0.00 | -0.82 -1.37", "O2 | -1.75 2.85 2.10 | 0.01 -0.01 -0.01 | 0.00 0.00 | -1.39 -1.37", "In1 | 1.89 -0.85 0.86 | -0.21 0.10 -0.18 | 0.00 0.00 | 2.00 2.01", "O3 | 0.60 0.45 2.04 | -0.04 0.03 0.10 | 0.01 0.00 | -1.37 -1.37", "In2 | -0.81 -1.16 -2.21 | 0.09 0.05 0.14 | 0.01 0.00 | 2.03 2.01", "O4 | -2.19 0.10 1.73 | -0.01 -0.01 -0.02 | 0.00 0.00 | -1.36 -1.37", "O5 | -2.13 2.42 -0.68 | -0.01 0.00 0.01 | 0.06 0.00 | -1.33 -1.36", "O6 | 0.64 2.81 -0.20 | -0.01 0.03 -0.01 | 0.00 0.00 | -1.36 -1.36", "O7 | 3.07 -2.33 -0.13 | -0.01 0.07 0.00 | 0.00 0.00 | -1.30 -1.30", "O8 | 0.56 -2.77 -3.06 | 0.04 -0.01 -0.05 | 0.00 0.00 | -1.30 -1.31", "In3 | 2.08 -3.56 -1.75 | 0.00 -0.02 0.00 | 0.00 0.00 | 2.00 2.01", "O9 | -1.80 -2.24 -0.62 | -0.06 0.02 0.02 | 0.00 0.00 | -1.31 -1.31", "In4 | -0.76 -3.61 0.72 | 0.04 0.03 -0.04 | 0.00 0.00 | 1.99 2.00", "In5 | 1.36 1.47 -1.76 | 0.00 0.00 0.02 | 0.01 0.00 | 1.97 1.96", "O10 | 3.40 0.03 2.12 | -0.06 -0.01 -0.03 | 0.00 0.00 | -1.31 -1.32", "O11 | 0.57 5.56 -0.69 | 0.00 0.01 0.00 | 0.00 0.00 | -1.32 -1.32"]}, "curves_in_HSE06": {"columns": "x | Q in u½Å | the cell's energy in eV above its own minimum, of Mg_In–F_i(-1) | of Mg_In–F_i(-2). Brackets mark a point that the curve leaves out, as one charge's electrons are changing their state there or before it, and a dash one that wasn't obtained.", "points": ["-1.10 | -6.14 | 2.614 | (5.525)", "-0.83 | -4.64 | 1.419 | (4.251)", "-0.57 | -3.18 | 0.625 | 3.208", "-0.30 | -1.68 | 0.163 | 2.323", "0.00 | 0.00 | 0.000 | 1.498", "0.17 | 0.93 | 0.044 | 1.110", "0.33 | 1.86 | 0.166 | 0.771", "0.50 | 2.78 | 0.353 | 0.479", "0.67 | 3.71 | 0.582 | 0.239", "0.83 | 4.64 | 0.812 | 0.069", "1.00 | 5.57 | 1.029 | 0.000", "1.25 | 6.94 | (1.368) | 0.233", "1.38 | 7.69 | – | 0.654", "1.52 | 8.46 | – | 1.469", "1.64 | 9.14 | – | 2.681"]}, "host_crystal": {"primitive_cell_Å": ["5.0785 5.0785 5.0785", "5.0785 -5.0785 -5.0785", "-5.0785 5.0785 -5.0785"], "supercell_matrix": [[-1, 1, 0], [-1, -1, -2], [-1, -2, -1]], "nearest_image_Å": 14.4, "means_over_directions_in_r²SCAN": {"optical_permittivity": 4.31, "static_permittivity": 10.5, "mean_longitudinal_optical_phonon_meV": 70}, "masses_of_one_band_and_valley_in_HSE06": {"electron": {"density_of_states": 0.22, "harmonic_mean": 0.22}, "hole": {"density_of_states": 5.0, "harmonic_mean": 4.4}}}, "notes_on_the_results": {"notes_with_values_in_HSE06_unless_they_name_another_method": ["The search for starts, in HSE06 or r²SCAN, met a state well under its own lowest Mg_In–F_i(-1), at this charge or another, in which the host had rearranged further or another defect had formed. That state wasn't taken as a start.", "In the search for starts this pair at -2 lay above its separated parts at every Fermi level, so there it isn't bound, and would last only while they can't move.", "In HSE06, DD-r²SCAN, HISS and r²SCAN an atom moves by over 0.6 Å, so one straight vibration describes the change only roughly."]}, "run_times": ["HSE06 relaxation and search for lower electronic states in our DFT code, 3 runs (161 atoms): 24 to 41 s each on one H100.", "HSE06 in our DFT code: both charges' relaxations, the points of both curves, and the searches for lower electronic states (161 atoms): 285 s on one H100.", "HSE06 relaxation of the perfect supercell, and band edges in the primitive cell, in our DFT code (160 atoms): 18 s on one H200.", "HSE06 electron–phonon couplings with the band edges in our DFT code (161 atoms): 235 s on one H100.", "DD-r²SCAN in our DFT code: both charges' relaxations, the points of both curves, and the searches for lower electronic states (161 atoms): 362 s on one H100.", "DD-r²SCAN relaxation of the perfect supercell, and band edges in the primitive cell, in our DFT code (160 atoms): 16 s on one H100.", "HISS in our DFT code: both charges' relaxations, the points of both curves, and the searches for lower electronic states (161 atoms): 351 s on one H100.", "HISS relaxation of the perfect supercell, and band edges in the primitive cell, in our DFT code (160 atoms): 38 s on one H200.", "r²SCAN in our DFT code: both charges' relaxations, the points of both curves, and the searches for lower electronic states (161 atoms): 1,415 s on 32 vCPUs (AMD EPYC 9755).", "r²SCAN relaxation of the perfect supercell, and band edges in the primitive cell, in our DFT code (160 atoms): 84 s on 32 vCPUs (Intel Xeon)."]}